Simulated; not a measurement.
{"formula": "K4MnMo3O12", "space_group": "P-1", "property": "band gap and magnetic moments under pressure", "method": {"name": "r²SCAN+U (U = 1.7 eV on Mn and 2.7 eV on Mo), from cells of slightly less and more volume with the shape and atoms relaxed, at 0 K", "program": "dft", "known_error": "In our tests of r²SCAN on nine mostly stiff crystals without moments, the gap's dE/d ln V was on average 1.0 eV from the measured one and its dE/dP 7 meV per GPa, though a soft crystal's error per GPa can be many times that, and those tests say nothing of a magnet's slopes."}, "notes": ["The remaining notes are on the crystal's structure and ground state.", "In our tests on oxides of divalent Mn or Ni, the gap in r²SCAN with a U was mostly too narrow, by up to 1.8 eV.", "r²SCAN+U can choose the wrong magnetic order, or give one to a crystal that really has none."], "structure": {"cell": {"a": 7.748, "b": 9.913, "c": 10.065, "alpha": 92.92, "beta": 106.54, "gamma": 105.44}, "sites": [["K", "1a", 0, 0, 0], ["K", "1d", 0.5, 0, 0], ["K", "2i", 0.1445, 0.5663, 0.8838], ["K", "2i", 0.2474, 0.5261, 0.4732], ["K", "2i", 0.2761, 0.2371, 0.7766], ["Mn", "2i", 0.3476, 0.1214, 0.4504], ["Mo", "2i", 0.1189, 0.8487, 0.6112], ["Mo", "2i", 0.2571, 0.8084, 0.2479], ["Mo", "2i", 0.3804, 0.3608, 0.1869], ["O", "2i", 0.0531, 0.6912, 0.2658], ["O", "2i", 0.1074, 0.1482, 0.4967], ["O", "2i", 0.104, 0.6713, 0.6311], ["O", "2i", 0.1757, 0.9461, 0.7767], ["O", "2i", 0.201, 0.4413, 0.1327], ["O", "2i", 0.2483, 0.9867, 0.2651], ["O", "2i", 0.2643, 0.7824, 0.0767], ["O", "2i", 0.3031, 0.9175, 0.5361], ["O", "2i", 0.3436, 0.2175, 0.0593], ["O", "2i", 0.387, 0.3084, 0.3568], ["O", "2i", 0.4032, 0.5117, 0.7904], ["O", "2i", 0.4623, 0.7739, 0.3599]], "relaxed_in": "r²SCAN+U (U = 1.7 eV on Mn and 2.7 eV on Mo)", "starting_structure": "a calculated one from the Materials Project"}, "values": {"gap_slope_with_pressure_meV_per_GPa": -112, "gap_slope_with_log_volume_eV": 2.85, "least_direct_gap_slope_with_log_volume_eV": 2.89, "log_moment_slope_with_log_volume": 0.02, "hydrostatic_bulk_modulus_GPa": 25.5}, "ground_state": {"method": "r²SCAN+U", "program": "dft", "energy_above_hull_meV_per_atom": 0, "band_gap_eV": 3.0, "magnetic_order": "antiferromagnetic"}, "notes_on_the_results": {"notes": ["With 2% less and more volume (steps of 0.02 in ln V), and the shape and atoms relaxed, in the same magnetic order, the pressure changes by +0.54 and −0.48 GPa, which is a bulk modulus of 25.5 GPa. Each 1% of volume changes a by 0.52%, b by 0.43% and c by 0.16%, and the angles too.", "The r²SCAN+U gap changes by −57 meV when squeezed and by +57 meV when stretched, so dE/d ln V is 2.85 eV and dE/dP is −112.0 meV per GPa.", "The least direct gap changes by −57 meV when squeezed and by +59 meV when stretched, so its dE/d ln V is 2.89 eV and its dE/dP is −113.6 meV per GPa.", "The integral of the spin density's size, which is 0.25 μB per atom, changes by −0.04% when squeezed and by +0.04% when stretched, so d ln m/d ln V is 0.02."]}, "run_times": {"this_property": ["r²SCAN+U relaxation in a fixed cell, 9 runs (40 atoms, 60 k-points, spin-polarised): from 5.4 min (3 steps) to 10 min (4 steps) on 16 vCPUs (Intel Xeon), summing to 68 min.", "r²SCAN+U single point with band energies, 3 runs (40 atoms, 60 k-points, bands at 64 k-points, spin-polarised): 3.2 to 5.4 min each on 16 vCPUs (Intel Xeon), summing to 13 min.", "Together these used 22 vCPU-hours."]}}